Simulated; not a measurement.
{"material": "amorphous SiO₂/largely crystalline HfO₂ with an oxide layer of Tm", "family": "dipole layers between amorphous silica and largely crystalline hafnia", "design": {"dopant": "Tm", "codopant": null, "share": 50}, "added_cations_1e14_per_cm2": {"Tm": 7.26}, "method": "Learned potentials made this structure. NEP89 quenched the two films, and PET-MAD relaxed them, and then, with every mass set to 25 u, melted the middle of the stack at 5000 K, held it at 3200 K for 4.5 ps, cooled it to 1400 K in 9 ps and then to 100 K, and relaxed it. r²SCAN in our DFT code at 500 eV (PAW, Γ point, dipole correction) then relaxed it for up to 12 steps, towards 0.12 eV/Å. Atoms tagged 0 stayed where the potentials put them, and those tagged 2 moved as one body. The undoped stacks' and crystalline oxides' values were calculated beforehand in our DFT code, with the same PAW files. A threshold shift is the vacuum step of a blank, which is the same stack with a layer of HfO₂, less this stack's. The learned potential is poor for open 4f shells, so it melted Lu in place of Tm, and only the DFT relaxation tells the two apart. There Tm is trivalent, with its 4f electrons held in the core, so their levels are left out of the gap.", "check_against_measurements": "This method missed its check: for six elements, differences between mean shifts were 0.32 V off, where 0.25 was allowed and predicting no change gives 0.44. That supports a large change's direction, and not its size. The other quantities are unchecked. No measured shift was compared for Tm.", "limits": "There is no silicon channel, gate metal or fixed charge, and the layer was put at the interface by hand. The potentials have no explicit long-range electrostatics. PET-MAD's energies favour large dipoles more than r²SCAN's do, so it probably exaggerates differences between layers. The slab's free faces can set its gap. The melt's height is fixed by an assumed volume for each oxide, which the added thickness mostly repeats.", "note": "This is one small glass. Its step scatters from glass to glass by 0.6 to 1.2 V, depending on the layer, so only the mean of many is a prediction. A state's shares are as our DFT code divides it among the atoms, and another division would give other shares.", "caution": "Some of these results are doubtful; see the notes after them.", "zero_of_the_shifts": "The blank only adds HfO₂ to HfO₂, which should shift nothing, yet its vacuum step lies 0.26 ± 0.05 V from that of the stack with no layer, for an unknown cause. So the zero of these shifts is unsure by about that much, and those from the blank were mostly more negative than the measured ones.", "threshold_shift_of_all_cells_V": {"mean": -0.266, "standard_error": 0.083, "cells": 126, "mean_from_the_stack_with_no_layer": -0.01}, "r2SCAN": {"vacuum_step_hafnia_less_silica_eV": -1.63, "slab_gap_eV": 3.59, "highest_filled_state_shares": {"Si": 0.04, "O": 0.94, "Hf": 0.0, "Tm": 0.02}, "lowest_empty_state_shares": {"Si": 0.0, "O": 0.41, "Hf": 0.59, "Tm": 0.0}, "threshold_shift_V": -0.287, "largest_force_left_eV_per_angstrom": 0.397, "dopants": {"Tm": {"effective_coordination_number": 5.3, "oxygen_bond_angstrom": 2.233, "share_of_its_oxygens_on_Si": 0.59, "share_of_its_oxygens_on_Hf": 0.46}}, "Si_O_Si_bridges": 39, "oxygens_on_one_Si": 18, "O_O_bonds": 0}, "structure_from_the_learned_potentials": {"cell_angstrom": [10.5, 10.5, 29.0], "elements": "Si Si O O Si O Si O O O O O Si O O O Si O O O O Si O O Si O O O O O Si O O O O O O Si O O Si O O O Si O O O O O O Si O Si O O O Si O Si Si O Si Si Si Si Si O Si O Si O O O O Hf O Hf O O Hf O O Hf Hf Hf O Hf Hf O Hf O O O O O O O O Hf Hf O O O Hf Hf O Hf O O O O O Hf O O Hf Hf O O O Hf O O O O O Hf O O O Hf Hf O O O O Hf Hf Hf O O O O O O Tm O Tm O O O Tm Tm O Tm O O O Tm Tm O O Tm", "tags": "11101100101010010100111100111001100011101110011100100000011110100000011022212222111112112111122221212221221222112112221111211121112221221121212111111111111111111111", "positions_angstrom": [[8.481, 9.271, 15.195], [7.323, 4.766, 13.038], [9.731, 7.575, 9.994], [8.092, 8.083, 7.81], [0.333, 3.233, 9.032], [9.145, 8.215, 12.665], [3.524, 4.917, 7.836], [3.116, 3.634, 6.892], [1.56, 8.59, 8.885], [4.098, 6.416, 5.344], [6.443, 6.094, 13.453], [0.769, 2.7, 5.915], [9.794, 8.652, 11.274], [2.774, 8.664, 6.314], [2.64, 6.227, 7.477], [7.686, 4.758, 11.435], [5.498, 5.743, 5.976], [0.617, 4.757, 9.366], [1.29, 6.825, 5.388], [4.812, 10.078, 5.908], [2.914, 9.981, 10.788], [4.063, 6.053, 10.424], [6.351, 3.435, 13.375], [0.875, 3.752, 12.618], [6.309, 0.128, 6.102], [5.06, 5.32, 7.483], [3.087, 5.898, 11.71], [4.254, 1.233, 12.026], [3.336, 4.929, 9.432], [6.863, 2.955, 7.546], [2.055, 2.389, 6.871], [5.456, 1.532, 9.738], [5.587, 5.615, 10.275], [10.346, 6.828, 7.729], [1.585, 2.335, 8.429], [8.13, 5.674, 8.824], [9.178, 10.129, 10.845], [5.565, 0.697, 11.195], [1.794, 4.452, 15.437], [6.619, 6.899, 5.92], [8.482, 1.111, 11.006], [10.454, 2.41, 10.376], [3.655, 7.562, 9.843], [3.594, 10.123, 8.343], [2.75, 7.057, 6.083], [9.327, 1.811, 12.353], [7.346, 7.354, 10.842], [5.3, 1.488, 14.686], [6.418, 1.572, 5.343], [9.166, 7.465, 5.488], [7.976, 1.623, 9.541], [3.431, 10.082, 6.737], [10.021, 4.987, 5.978], [7.791, 7.989, 6.203], [2.642, 0.963, 6.373], [6.151, 4.342, 5.369], [6.517, 0.387, 7.687], [2.869, 0.364, 12.125], [8.622, 4.577, 13.95], [2.94, 9.105, 9.456], [0.372, 2.39, 11.953], [9.66, 3.036, 7.898], [7.212, 5.868, 10.317], [9.029, 7.041, 8.65], [10.364, 6.546, 6.118], [6.956, 3.012, 5.912], [6.589, 1.735, 8.573], [8.534, 3.008, 5.516], [9.867, 3.431, 6.323], [5.397, 8.364, 14.763], [5.006, 3.066, 14.347], [7.341, 9.453, 5.65], [5.869, 7.516, 23.651], [8.261, 9.265, 21.644], [3.061, 0.515, 23.598], [0.246, 5.66, 18.602], [5.54, 2.266, 21.84], [9.678, 0.512, 22.129], [5.868, 0.516, 23.651], [3.012, 9.266, 21.641], [1.068, 3.029, 16.543], [3.664, 6.158, 14.613], [7.702, 2.419, 16.095], [2.284, 6.576, 16.165], [5.542, 6.483, 15.338], [7.013, 9.265, 23.228], [2.436, 3.165, 17.977], [4.157, 5.811, 19.017], [4.427, 7.516, 22.124], [4.674, 7.523, 19.941], [5.624, 9.322, 19.163], [7.29, 5.578, 16.45], [5.309, 2.418, 18.113], [5.54, 5.765, 21.839], [3.011, 2.266, 21.642], [0.619, 0.512, 23.654], [3.011, 5.769, 21.642], [6.065, 5.006, 18.856], [8.309, 4.016, 23.603], [6.682, 3.79, 17.124], [1.764, 5.762, 23.229], [5.868, 4.016, 23.653], [0.289, 9.264, 21.841], [7.157, 0.341, 19.161], [7.014, 5.765, 23.229], [1.764, 2.263, 23.229], [4.75, 0.652, 20.007], [7.013, 2.264, 23.229], [0.619, 4.013, 23.657], [3.06, 4.015, 23.597], [7.983, 10.11, 16.487], [6.981, 8.122, 18.626], [8.261, 2.266, 21.645], [2.332, 4.958, 13.442], [7.029, 1.241, 11.843], [3.061, 7.516, 23.6], [9.677, 7.513, 22.129], [4.428, 4.016, 22.125], [0.305, 4.029, 19.935], [4.556, 9.95, 17.586], [3.853, 3.986, 20.052], [8.631, 1.081, 17.629], [0.289, 5.763, 21.842], [5.747, 9.627, 11.41], [10.064, 0.09, 18.464], [7.732, 10.051, 13.956], [0.288, 2.264, 21.844], [1.997, 2.972, 19.95], [9.532, 6.801, 19.616], [1.099, 6.536, 14.227], [0.621, 7.513, 23.654], [1.766, 9.262, 23.228], [9.677, 4.013, 22.13], [3.653, 3.469, 13.616], [8.31, 7.516, 23.604], [8.31, 0.514, 23.602], [2.139, 1.097, 19.376], [3.628, 1.234, 18.096], [4.428, 0.517, 22.126], [6.4, 2.018, 19.76], [5.539, 9.266, 21.838], [5.263, 4.034, 15.652], [8.261, 5.767, 21.644], [10.293, 1.507, 16.299], [2.208, 6.015, 18.41], [10.137, 9.411, 15.133], [6.913, 8.318, 12.722], [2.527, 0.932, 16.429], [7.57, 1.649, 14.103], [4.327, 6.464, 17.081], [10.15, 4.276, 17.204], [2.305, 8.579, 15.856], [0.789, 10.102, 16.835], [9.246, 5.939, 15.481], [7.864, 2.833, 18.673], [7.463, 6.439, 19.601], [8.102, 7.706, 15.12], [0.881, 8.396, 11.563], [2.803, 9.942, 13.473], [4.079, 9.955, 15.265], [1.339, 6.718, 9.761], [1.497, 1.242, 12.185], [0.292, 6.771, 16.845], [1.016, 8.547, 13.712]]}, "structure_after_r2SCAN": {"cell_angstrom": [10.5, 10.5, 29.0], "elements": "Si Si O O Si O Si O O O O O Si O O O Si O O O O Si O O Si O O O O O Si O O O O O O Si O O Si O O O Si O O O O O O Si O Si O O O Si O Si Si O Si Si Si Si Si O Si O Si O O O O Hf O Hf O O Hf O O Hf Hf Hf O Hf Hf O Hf O O O O O O O O Hf Hf O O O Hf Hf O Hf O O O O O Hf O O Hf Hf O O O Hf O O O O O Hf O O O Hf Hf O O O O Hf Hf Hf O O O O O O Tm O Tm O O O Tm Tm O Tm O O O Tm Tm O O Tm", "tags": "11101100101010010100111100111001100011101110011100100000011110100000011022212222111112112111122221212221221222112112221111211121112221221121212111111111111111111111", "positions_angstrom": [[8.43, 9.307, 15.142], [7.344, 4.81, 12.938], [9.753, 7.546, 9.994], [8.092, 8.083, 7.81], [0.34, 3.246, 9.007], [9.15, 8.163, 12.658], [3.524, 4.917, 7.836], [3.116, 3.634, 6.892], [1.566, 8.578, 8.86], [4.098, 6.416, 5.344], [6.464, 6.14, 13.34], [0.769, 2.7, 5.915], [9.788, 8.623, 11.265], [2.774, 8.664, 6.314], [2.64, 6.227, 7.477], [7.774, 4.834, 11.368], [5.498, 5.743, 5.976], [0.645, 4.765, 9.324], [1.29, 6.825, 5.388], [4.812, 10.078, 5.908], [2.861, 10.025, 10.716], [4.07, 6.1, 10.374], [6.368, 3.474, 13.151], [0.8, 3.76, 12.665], [6.309, 0.128, 6.102], [5.06, 5.32, 7.483], [3.003, 6.008, 11.605], [4.21, 1.268, 11.976], [3.364, 4.932, 9.428], [6.863, 2.955, 7.546], [2.055, 2.389, 6.871], [5.428, 1.587, 9.706], [5.592, 5.639, 10.312], [10.346, 6.828, 7.729], [1.585, 2.335, 8.429], [8.13, 5.674, 8.824], [9.133, 10.091, 10.848], [5.51, 0.723, 11.132], [1.936, 4.59, 15.301], [6.619, 6.899, 5.92], [8.436, 1.069, 10.987], [10.434, 2.47, 10.359], [3.719, 7.606, 9.776], [3.594, 10.123, 8.343], [2.75, 7.057, 6.083], [9.284, 1.804, 12.311], [7.344, 7.414, 10.742], [5.285, 1.649, 14.575], [6.418, 1.572, 5.343], [9.166, 7.465, 5.488], [7.975, 1.6, 9.525], [3.431, 10.082, 6.737], [10.021, 4.987, 5.978], [7.791, 7.989, 6.203], [2.642, 0.963, 6.373], [6.151, 4.342, 5.369], [6.517, 0.387, 7.687], [2.815, 0.413, 12.031], [8.582, 4.618, 13.923], [2.941, 9.103, 9.423], [0.317, 2.425, 11.923], [9.66, 3.036, 7.898], [7.215, 5.91, 10.267], [9.029, 7.041, 8.65], [10.364, 6.546, 6.118], [6.956, 3.012, 5.912], [6.589, 1.735, 8.573], [8.534, 3.008, 5.516], [9.867, 3.431, 6.323], [5.369, 8.457, 14.466], [5.039, 3.21, 14.144], [7.341, 9.453, 5.65], [5.603, 7.523, 23.252], [7.996, 9.272, 21.245], [2.796, 0.522, 23.2], [0.237, 5.741, 18.371], [5.274, 2.273, 21.442], [9.412, 0.519, 21.731], [5.603, 0.523, 23.253], [2.746, 9.274, 21.243], [1.038, 3.087, 16.195], [3.637, 6.338, 14.393], [7.764, 2.491, 15.934], [2.288, 6.656, 16.03], [5.454, 6.616, 15.116], [6.747, 9.272, 22.83], [2.338, 3.212, 17.645], [4.101, 5.793, 18.799], [4.161, 7.523, 21.726], [4.451, 7.598, 19.594], [5.456, 9.372, 18.923], [7.602, 5.66, 16.726], [5.269, 2.494, 17.719], [5.274, 5.772, 21.44], [2.745, 2.274, 21.244], [0.354, 0.519, 23.256], [2.745, 5.776, 21.244], [5.937, 4.92, 18.691], [8.044, 4.024, 23.205], [6.734, 3.851, 16.908], [1.499, 5.77, 22.831], [5.603, 4.024, 23.254], [0.024, 9.271, 21.443], [6.952, 0.432, 18.947], [6.748, 5.772, 22.831], [1.498, 2.27, 22.831], [4.51, 0.751, 19.63], [6.748, 2.272, 22.831], [0.353, 4.021, 23.259], [2.794, 4.022, 23.199], [7.839, 10.221, 16.339], [6.779, 8.235, 18.232], [7.995, 2.274, 21.246], [2.291, 5.056, 13.31], [6.982, 1.212, 11.795], [2.795, 7.523, 23.202], [9.411, 7.52, 21.731], [4.162, 4.024, 21.727], [0.182, 4.018, 19.57], [4.477, 10.022, 17.282], [3.645, 3.916, 19.69], [8.532, 1.121, 17.533], [0.023, 5.77, 21.444], [5.663, 9.652, 11.318], [9.856, 0.106, 18.498], [7.766, 10.058, 13.833], [0.023, 2.271, 21.446], [1.773, 2.865, 19.541], [9.504, 6.909, 19.356], [0.994, 6.582, 14.128], [0.355, 7.52, 23.256], [1.5, 9.269, 22.83], [9.411, 4.02, 21.732], [3.682, 3.63, 13.437], [8.044, 7.523, 23.205], [8.044, 0.521, 23.203], [1.928, 1.002, 18.788], [3.6, 1.33, 17.705], [4.163, 0.524, 21.728], [6.216, 2.14, 19.468], [5.273, 9.273, 21.44], [5.408, 4.273, 15.375], [7.995, 5.774, 21.246], [10.279, 1.524, 16.348], [2.191, 6.03, 18.154], [10.079, 9.437, 15.195], [6.885, 8.376, 12.62], [2.501, 1.032, 16.055], [7.523, 1.646, 14.01], [4.337, 6.497, 16.881], [10.21, 4.395, 16.876], [2.308, 8.657, 15.705], [0.8, 10.228, 16.964], [9.364, 6.077, 15.285], [7.793, 2.893, 18.499], [7.499, 6.445, 18.766], [7.999, 7.748, 15.107], [0.876, 8.449, 11.549], [2.732, 9.974, 13.348], [4.033, 10.038, 15.05], [1.354, 6.715, 9.749], [1.457, 1.297, 12.139], [0.31, 6.928, 16.71], [0.959, 8.645, 13.708]]}, "notes_on_the_results": {"known_limit": "Where our DFT code holds a lanthanide's 4f shell in the core, it uses pslibrary's PAW files with an added f projector. That projector was set by agreement with VASP, so a repeat in VASP isn't wholly independent. "}, "run_times": ["melt and quench of 2 cells with the learned potential PET-MAD, 64 runs (164 atoms): 2,026 to 4,630 s each on 4 vCPUs (AMD EPYC, Intel Xeon).", "r²SCAN relaxation in our DFT code, 127 runs (164 atoms): 117 to 1,345 s each on 16 vCPUs (AMD EPYC, Intel Xeon).", "HSE06 single point in our DFT code, 4 runs (164 atoms): 503 to 930 s each on 16 vCPUs (AMD EPYC, Intel Xeon)."]}